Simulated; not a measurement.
{"formula": "Ba2SeO5", "space_group": "I4mm", "property": "piezoelectric response", "method": {"name": "r²SCAN, from the Berry phases and stresses of strained cells, the Born charges and the vibrations at Γ, at 0 K", "program": "dft", "known_error": "In our tests of r²SCAN on three crystals like wurtzite, d₃₃ was 2 to 20% from the measured one, and a soft crystal's coefficients, or those whose electrons' and atoms' parts largely cancel, can be much further off."}, "notes": ["The coefficients are the independent ones of one domain, in Voigt's notation, with x along a and y in the plane of a and b. e is for a held strain, and d for a free crystal. Both change sign in the inverted crystal.", "The remaining notes are on the crystal's structure and ground state.", "The gap in r²SCAN is typically 20 to 30% too narrow, by our tests."], "structure": {"cell": {"a": 5.99, "c": 7.648}, "sites": [["Ba", "4b", 0, 0.5, 0], ["Se", "2a", 0, 0, 0.2294], ["O", "2a", 0, 0, 0.0107], ["O", "8c", 0.2044, 0.2044, 0.2781]], "relaxed_in": "r²SCAN", "starting_structure": "a calculated one from the Alexandria database"}, "values": {"largest_longitudinal_e_C_per_m2": null, "largest_longitudinal_d_pC_per_N": null, "largest_shear_d_pC_per_N": null, "size_of_hydrostatic_d_pC_per_N": null, "largest_longitudinal_g_mV_m_per_N": null, "largest_thickness_coupling_k2_percent": null, "largest_shear_thickness_coupling_k2_percent": null, "largest_clamped_film_e31f_C_per_m2": null, "largest_harvesting_figure_GPa": null, "e_C_per_m2": null, "d_pC_per_N": null}, "ground_state": {"method": "r²SCAN", "program": "dft", "energy_above_hull_meV_per_atom": 28, "magnetic_order": "none"}, "notes_on_the_results": {"notes": ["No reliable coefficients were found. With the atoms free, the lowest eigenvalue of the elastic constants, which counts a shear's constant twice, is −16.7 GPa, and still −6.0 GPa with the vibrations and strains stiffened by their likely error, so in this method the structure is mechanically unstable. The lowest eigenvalue belongs to the strain ε₆, with x along a and y in the plane of a and b. What the strained cells gave in r²SCAN follows. Those numbers are for a cell that is held in this shape, and don't count as results. Elastic constants, with the atoms free and no field: C₁₁ = 99.3, C₁₂ = 40.0, C₁₃ = 36.4, C₃₃ = 91.8, C₄₄ = 24.7 and C₆₆ = −8.4 GPa. Piezoelectric stress coefficients, with x along a and y in the plane of a and b: e₁₅ = −0.28, e₃₁ = −0.50 and e₃₃ = −0.82 C/m²."]}, "run_times": {"this_property": ["r²SCAN DFPT Γ-point phonons, permittivity and Born charges with their ground state (8 atoms, 5×5×5 k-mesh, further k-points of its own for the field's response): 19 s on 16 vCPUs (AMD EPYC).", "r²SCAN single point with Berry-phase polarisation, 5 runs (8 atoms, 5×5×5 k-mesh): 5 to 11 s each on 4 vCPUs, summing to 38 s.", "Together these used 7.6 vCPU-minutes."]}}